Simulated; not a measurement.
{"formula": "Cs3AtCl2", "space_group": "P-3m1", "property": "refractive index and optical absorption", "method": {"name": "r²SCAN+rVV10 by independent particles, moved to HSE06's gap, without excitons, local fields, phonons or spin–orbit coupling", "program": "dft", "known_error": "In our tests on 54 crystals with direct gaps over 1.2 eV, it missed the refractive index measured below the gap by 3% on average, while Abbe numbers were about a quarter too high, and absorption near the edge was often only half the measured."}, "notes": ["If p, d or f levels of At form a band edge, spin–orbit coupling mixes them, which can shrink the spread between polarisations.", "The onsets rest on HSE06's gap, which is too narrow in such halides, and leave out excitons, which lower a real edge and so take back part of that error. In our tests on five, that gap lay from 1.5 eV under the measured edge of absorption to 0.3 above it.", "The remaining notes are on the crystal's structure and ground state.", "Nearly all the compounds of At from which the hull is built are copies of like elements' compounds, so a missing competing phase is likelier than usual.", "Spin–orbit coupling, left out unless a result names it, is strong in At. In our r²SCAN tests it raised four astatides' formation energies by 0.2 eV per At atom, lowered KAtF₄'s by as much, and narrowed the astatides' gaps by up to 0.9 eV.", "The gap in r²SCAN+rVV10 is typically 20 to 30% too narrow, by our tests.", "With spin–orbit coupling a gap in r²SCAN+rVV10 is usually too narrow, so it needn't be nearer the real one than the gap without."], "caution": "Some of these results are doubtful; see the notes after them.", "values": {"refractive_index_at_long_wavelengths": 1.68, "electronic_permittivity": 2.81, "refractive_index_at_589_nm": 1.71, "refractive_index_at_589_nm_by_polarisation": {"across c": 1.7, "along c": 1.72}, "birefringence_at_long_wavelengths": 0.011, "birefringence_at_589_nm": 0.012, "abbe_number": 29, "onset_of_direct_absorption_at_1_per_μm_eV": 4.37, "onset_above_band_gap_eV": 0.07, "onset_of_direct_absorption_at_10_per_μm_eV": 5.43, "direct_absorption_at_589_nm_per_μm": 0, "efficiency_of_an_ideal_solar_cell_0.5_μm_thick_by_direct_absorption_percent": 0.0}, "structure": {"cell": {"a": 5.099, "c": 12.467}, "sites": [["Cs", "1a", 0, 0, 0], ["Cs", "2d", "1/3", "2/3", 0.2999], ["At", "1b", 0, 0, 0.5], ["Cl", "2d", "1/3", "2/3", 0.8503]], "relaxed_in": "r²SCAN+rVV10", "starting_structure": "a guess, made by putting other elements into another crystal's structure, with its cell estimated from like compounds, by learned potentials and a fit to DFT's volumes"}, "ground_state": {"method": "r²SCAN+rVV10", "program": "dft", "energy_above_hull_meV_per_atom": 51, "magnetic_order": "none"}, "notes_on_the_results": {"notes": ["Every transition is moved up by 0.53 eV, which makes the least direct gap 4.31 eV, as in HSE06. That is also its band gap.", "The transition across r²SCAN+rVV10's least direct gap, at Γ, is allowed: its Kane energy 2|p|²/m is 2.03 eV, as a mean over polarisations (3.0 across c and 0.00 along c). That is summed over the 2 transitions within about 0.03 eV of the lowest.", "Some polarisation reaches 1 per μm at 4.34 eV, and at 4.91 eV all of them do, a spread of 0.57 eV. By axis, it is first reached at 4.34 eV across c and 4.91 eV along c.", "Up to 11 eV, the mean ε₂, smoothed by 0.1 eV, has peaks of 2.1 at 5.8 eV, 2.6 at 6.7 eV, 4.1 at 8.3 eV and 2.5 at 9.4 eV.", "Spin–orbit coupling, which is left out, narrows the least direct gap by 0.86 eV, and may move the onsets by as much."]}, "run_times": {"this_property": ["HSE06 single point with band energies (6 atoms, 36 k-points, bands at 3 k-points): 20 s on 16 vCPUs (AMD EPYC).", "r²SCAN+rVV10 single point with independent-particle optics, 2 runs (6 atoms, 72 k-points): 33 s (1 k-point for the optics, 21 empty bands) and 5.6 min (47 empty bands, k·p interpolation between the k-points) on 4 vCPUs (Intel Xeon).", "Together these used 30 vCPU-minutes."]}}